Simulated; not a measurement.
{"formula": "AsOF", "space_group": "Cc", "property": "quasiparticle band gap", "method": {"name": "G₀W₀ from r²SCAN, without phonons or spin–orbit coupling, but for the values that name the coupling", "program": "dft", "known_error": "In our tests on 11 crystals to which it gave over 7 eV, G₀W₀ from r²SCAN missed the measured band gap by 0.45 eV on average and by up to 0.9, and was too wide in all five oxides and too narrow in three of four fluorides."}, "notes": ["For the gap with spin–orbit coupling, each band edge is moved as the coupling moves it in r²SCAN.", "Excitons absorb light below this gap: by some tens of meV in a covalent semiconductor, by up to several tenths of an eV in an oxide, and by 1 to 4 eV where molecular ions or separate groups, such as NO₂⁻ or VO₄³⁻, hold them.", "The DFT code gives the quasiparticle levels, and our own scripts extrapolate them in plane waves and k-points and interpolate them onto a denser mesh of k-points.", "Coordinates of k are in the reciprocal axes of the conventional cell."], "caution": "Some of these results are doubtful; see the notes after them.", "values": {"band_gap_eV": 7.1, "gap_type": "indirect, but nearly direct", "valence_top_at": "zone-boundary point k = (0.5, 0.5, 0)", "conduction_bottom_at": "near k = (0.44, 0, 0.16)", "least_direct_gap_eV": 7.15, "least_direct_gap_at": "near k = (0.43, 0, 0.04)", "numerical_error_eV": 0.08, "quasiparticle_weight_at_valence_top": 0.8, "quasiparticle_weight_at_conduction_bottom": 0.83, "gap_between_the_same_states_in_r²SCAN_eV": 4.66, "gap_between_the_same_states_with_bare_exchange_eV": 12.6, "band_gap_with_spin_orbit_eV": 7.05, "least_direct_gap_with_spin_orbit_eV": 7.1}, "structure": {"cell": {"a": 4.548, "b": 9.196, "c": 4.556, "beta": 94}, "sites": [["As", "4a", 0, 0.1186, 0], ["O", "4a", 0.0351, 0.0651, 0.374], ["F", "4a", 0.1078, 0.3839, 0.4615]], "relaxed_in": "r²SCAN+rVV10", "starting_structure": "a calculated one from the Alexandria database"}, "ground_state": {"method": "r²SCAN+rVV10", "program": "dft", "energy_above_hull_meV_per_atom": 0, "band_gap_eV": 4.62, "magnetic_order": "none"}, "notes_on_the_results": {"notes": ["G₀W₀ starts from r²SCAN without rVV10, whose gap on this structure is 4.65 eV.", "Other k-points, in another valley or along a flat band, lie so near an edge in energy that whether the gap is direct is too close to tell. Taken at face value, the valence band is 0.02 eV lower at a point near k = (0.47, 0, 0) than at the zone-boundary point k = (0.5, 0.5, 0).", "On 80 k-points, with the screening and the empty bands cut off at 100 eV, G₀W₀'s gap is an unconverged 6.73 eV. Extrapolating the mesh, from 48 and 80 points, changes that by −0.01 eV. Extrapolating the basis, by runs with harder PAW files and cutoffs of up to 260 eV on a coarser mesh, and by a remainder that is fitted to higher cutoffs in small cells, changes it by +0.37 eV. An edge lies between the mesh's points, where the correction is interpolated. The numerical error is about ±0.08 eV, mostly from the basis.", "The remaining notes are on the crystal's structure and ground state.", "Learned potentials relaxed some other structures of this formula and put them higher, and DFT didn't calculate them, so one may still be lower."]}, "run_times": {"this_property": ["G₀W₀@r²SCAN quasiparticle energies with their ground state, 6 runs (6 atoms): from 6 s (2×2×2 k-mesh, 244 bands, 100 eV screening cutoff) to 65 s (80 k-points, 244 bands, 100 eV screening cutoff) on 4 vCPUs (Intel Xeon), summing to 2.8 min.", "r²SCAN+rVV10 single point with band energies, 2 runs (6 atoms, 90 k-points): 7 s (bands at 3 k-points) and 12 s (bands at 39 k-points) on 4 vCPUs (Intel Xeon).", "r²SCAN single point, 2 runs (6 atoms): 6 s (90 k-points) and 16 s (384 k-points) on 4 vCPUs (AMD EPYC).", "r²SCAN single point with band energies, 3 runs (6 atoms, 90 k-points): from 7 s (bands at 57 k-points) to 14 s (bands at 190 k-points) on 4 vCPUs (AMD EPYC), summing to 29 s.", "r²SCAN+SOC single point with band energies (6 atoms, 90 k-points, with a search for the band edges over many further k-points): 12 s on 16 vCPUs (Intel Xeon).", "r²SCAN single point with band energies (6 atoms, 90 k-points, bands at 3 k-points): 7 s on 4 vCPUs (Intel Xeon).", "Together these used 20 vCPU-minutes."]}}